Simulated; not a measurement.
{"formula": "NaPr(SeO4)2", "space_group": "P-1", "property": "point defect", "of": {"defect": "Zr on Pr's site"}, "method": {"name": "HSE06 supercell at one k-point, with the atoms held where r²SCAN left them after a search in PBEsol, and corrected for its size", "program": "VASP 6.6.1, with our DFT code for the band gap and the permittivities, and pydefect 0.10.1 for the correction"}, "notes": ["Charges from +1 to −1 were calculated, in a supercell of 72 atoms whose images lie 9.7 Å apart. There, at one mean-value k-point, away from Γ, VASP relaxed eleven defect structures with PBEsol, and then, with r²SCAN, the best at each charge that the defect held. A relaxation stops, often at its first step in the second functional, once it is predicted to gain under 4 meV more in the first or 8 meV in the second, and that gain is counted. One that runs out of steps may have up to 50 meV left. The size correction (after Kumagai and Oba) uses a static permittivity of 6.9 to 9.5 by axis.", "Where Zr has a partly filled d or f shell, its levels are less sure, since its structures and spins come from semilocal functionals, and a hybrid too can misplace such a shell.", "Each charge's spin was chosen at a k-point that splits degenerate levels, and in PBEsol unless another came close there, so a higher one may be the true one. Only the nearest neighbours are listed, so longer bonds may be left out.", "The remaining notes are on the crystal's structure and ground state.", "Pr is calculated as trivalent, with its 4f electrons held in the core, so their moment and levels are left out. Its PAW file is pslibrary's, regenerated with an added f projector that was set by agreement with VASP.", "Pr's filled 4f level can really lie above the anions' bands, and narrow the gap greatly.", "The gap in r²SCAN is usually too narrow, unless a real 4f level lies inside it."], "caution": "Some of these results are doubtful; see the notes after them.", "values": {"host_band_gap_eV": 5.78, "stable_charges": [1, -1], "transition_levels": [{"charges": "+1/-1", "above_valence_band_eV": 3.38, "below_conduction_band_eV": 2.4}]}, "structure": {"cell": {"a": 6.611, "b": 7.158, "c": 7.382, "alpha": 80.85, "beta": 82.91, "gamma": 89.58}, "sites": [["Na", "2i", 0.0723, 0.1915, 0.2171], ["Pr", "2i", 0.3566, 0.694, 0.3009], ["Se", "2i", 0.1339, 0.3146, 0.7162], ["Se", "2i", 0.4274, 0.7856, 0.7883], ["O", "2i", 0.0058, 0.8534, 0.3381], ["O", "2i", 0.0327, 0.5161, 0.2613], ["O", "2i", 0.2575, 0.2443, 0.8932], ["O", "2i", 0.2725, 0.7972, 0.9784], ["O", "2i", 0.2859, 0.7865, 0.6201], ["O", "2i", 0.3213, 0.3871, 0.5481], ["O", "2i", 0.4096, 0.0356, 0.2593], ["O", "2i", 0.4358, 0.4052, 0.1812]], "relaxed_in": "r²SCAN", "starting_structure": "a calculated one from the Materials Project"}, "ground_state": {"method": "r²SCAN", "program": "our DFT code", "energy_above_hull_meV_per_atom": 0, "magnetic_order_without_4f_moments": "none"}, "notes_on_the_results": {"notes": ["VASP then ran HSE06 on three of the defect's structures and on the perfect cell, with the atoms held. Those are the states that were stable in r²SCAN or might become so, with any other spin that lay lowest in PBEsol but that neither of the two could hold, and the hybrid hasn't tested any other charge. The valence-band top is the perfect cell's highest level, moved by r²SCAN's step from its k-point to the true top, and the gap of 5.8 eV is HSE06's by our DFT code. The 4f electrons of Pr are held in the core, so any band edge, level or trapping that they would bring is left out.", "As the Fermi level rises through the gap, the defect's charge goes from +1 to −1. (+1/−1) lies 3.38 eV above the valence-band top and 2.40 eV below the conduction-band bottom. It takes more than one electron at once (negative U), and there the charge 0 lies 0.50 eV higher.", "Counting from the valence-band top, the study from r²SCAN's energies, in the same gap, has (+1/−1) at 3.32 eV.", "At a charge of +1, it has 8 O at 2.17 to 2.34 Å, where Pr had 9 O at 2.40 to 2.77 Å (of which 1 O is now 3.25 Å away). At a charge of −1, it has 8 O at 1.88 to 2.51 Å, where Pr had 9 O at 2.40 to 2.77 Å (of which 1 O is now 3.52 Å away), and lies 0.3 Å off the site, and 3 O atoms have moved 0.6 to 0.8 Å off their sites.", "At a charge of −1, HSE06 leaves a force of 0.8 eV/Å, net of any in the perfect cell, on an atom, so that state might gain up to some tenths of an eV by relaxing.", "HSE06 often makes so wide a gap too narrow, by a few tenths of an eV or, in the widest, by over 2 eV, so levels may lie further from one edge or both than is given, and one just inside the true gap may be missed."], "on_the_method": {"known_error": "Twenty donors' levels were 0.13 eV from measured ones on average, but the eight deeper than 0.1 eV were 0.3 off and the worst 1.2."}}, "run_times": {"this_property": ["Our DFT code, r²SCAN single point (24 atoms, 36 k-points): 24 s on 4 vCPUs (AMD EPYC).", "Our DFT code, HSE06 single point (24 atoms, 16 k-points): 1.8 min on 16 vCPUs (AMD EPYC).", "Our DFT code, r²SCAN single point with band energies (24 atoms, 60 k-points, bands at 4 k-points): 10 s on 16 vCPUs (AMD EPYC).", "Our DFT code, r²SCAN DFPT Γ-point phonons, permittivity and Born charges with their ground state (24 atoms, 36 k-points, 4×4×4 k-mesh for the field's response in a reduced basis): 30 min on 16 vCPUs (AMD EPYC).", "pydefect, finite-size charge corrections, 12 runs: 2 to 3 s each on 4 vCPUs (AMD EPYC), summing to 26 s.", "Its runs, timed or not, include those on the perfect crystal, and the semilocal search for the defect's structures."]}}